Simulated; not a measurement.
{"formula": "TiV2O4", "space_group": "Fd-3m", "property": "magnetocrystalline anisotropy and orbital moments", "method": {"name": "r²SCAN with spin–orbit coupling, in the projected form, by second variation, without the spins' canting", "program": "dft", "known_error": "On insulators with first-row d³ or high-spin d⁵ ions in our tests, it missed the measured anisotropy by up to 0.35 meV per magnetic atom. On eight of those in the DFT code, second variation missed by up to 0.13 meV, which was half of that crystal's measured value, and gave the wrong sign for one with a tiny anisotropy. r²SCAN has no unique form for spins that can tilt. On 60 random magnets with small cells, in the DFT code but with older PAW data and coarser k-meshes, the spin–orbit part in its multicollinear form, which we trust less, differed from the projected form's by a median of 21%, and had the other sign for 6."}, "notes": ["These values belong to the calculated collinear order, which may well not be the real one, and another order would have others.", "Spin–orbit coupling is added to the collinear state by second variation. In r²SCAN the spin moments within atomic spheres are V ±2.06 μB. This calculation leaves out the U, so its moments and gap differ from the ground state's. Without spin–orbit coupling, and on a rough k-mesh, the gap is about 0.9 eV.", "The anisotropy is for 0 K, and includes the dipolar energy. We haven't tested the orbital moments against measurements.", "The remaining notes are on the crystal's structure and ground state.", "In our tests on oxides, the gap in r²SCAN with a U missed measured ones by 0.5 eV on average, and was about as often too wide as too narrow.", "r²SCAN+U can choose the wrong magnetic order, or give one to a crystal that really has none."], "caution": "The crystal's structure or ground state is in some doubt; see the notes after the results.", "values": {"anisotropy_constant_MJ_per_m3": 0.058, "anisotropy_energy_meV_per_magnetic_atom": 0.014, "easy_axis": "a", "direction_is_clear_of_the_known_error": false, "orbital_moments_μB": {"spins along a": {"V": -0.025}, "spins along b": {"V": -0.026}}}, "structure": {"origin_choice": 2, "cell": {"a": 8.521}, "sites": [["Ti", "8a", 0.125, 0.125, 0.125], ["V", "16d", 0.5, 0.5, 0.5], ["O", "32e", 0.2502, 0.2502, 0.2502]], "relaxed_in": "r²SCAN+U (U = 1.4 eV on Ti and 1 eV on V)", "starting_structure": "a calculated one from the Open Quantum Materials Database"}, "ground_state": {"method": "r²SCAN+U", "program": "dft", "energy_above_hull_meV_per_atom": 0, "magnetic_order": "antiferromagnetic"}, "notes_on_the_results": {"notes": ["In the calculated order, spins are opposed in 2/3 of the V–V pairs at 3.01 Å. The real crystal's pattern can be another.", "The easy axis comes out as a. Spins at right angles to it, along b, cost 0.0141 meV per magnetic atom more, so K = 0.058 MJ/m³. K is less than semilocal functionals usually miss by in an insulator, so which direction is easier isn't settled. The order has less symmetry than the crystal, and this is for the domain whose spins are reversed by the shortest step along [101] and kept by that along [011].", "In meV per magnetic atom, the energy along b less that along a is made of −0.0043 from spin–orbit coupling in second variation and +0.0184 from the dipolar fields between the atoms (without a sample's shape). Half the change in each element's spin–orbit energy is Ti −0.0001, V −0.0043, O +0.0000. That splits what two elements cause together equally between them, and would add up to the first part if second order were exact.", "Orbital moments are means over a site's atoms, projected on orthogonalised (Löwdin) atomic orbitals, in second variation, and positive where parallel to the atom's spin.", "The dipolar part is summed over the spin density of the run without spin–orbit coupling. It leaves out each atom's field on itself, taking an atom to be all the points that lie nearest to it. With touching spheres as the atoms, it would be +0.0186 meV per magnetic atom, in place of +0.0184.", "In its projected form, r²SCAN sees the spin density only along the direction that is being tested, so a tilt of the spins away from that direction has no exchange field. Symmetry lets the spins cant when they lie along some of these directions. The projected form leaves out the energy of that canting, which can exceed the whole anisotropy, and reverse its sign. Second variation in the multicollinear form, which includes canting but can also give an ion a false anisotropy, above all one of spin ½, would make the whole energy along b less that along a +0.0195 meV per magnetic atom, in place of +0.0141.", "The finest k-mesh has 512 points, with a smearing of 0.05 eV. The directions are compared by their free energies at that smearing. The PAW data and the cutoff, of 594 eV, are the defaults of the DFT code.", "The remaining notes are on the crystal's structure and ground state.", "In its magnetic order, a distortion strains the crystal by up to 0.4% and shifts atoms by up to 0.03 Å, which is averaged out in the structure that is given."]}, "run_times": {"this_property": ["r²SCAN single point, 2 runs (28 atoms, spin-polarised): 29 s (32 k-points) and 50 s (64 k-points) on 4 vCPUs (Intel Xeon).", "NumPy and SciPy, dipolar sum over the spin density: 36 s on 4 vCPUs (Intel Xeon).", "r²SCAN single point with force-theorem magnetic anisotropy, continued from the converged state, 3 runs (28 atoms, 64 k-points, spin-polarised): from 3.1 min to 10 min (512-point k-mesh for the non-self-consistent bands) on 4 vCPUs (Intel Xeon), summing to 22 min.", "Together these used 95 vCPU-minutes."]}}